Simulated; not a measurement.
{"formula": "Cu4Au5Ga", "space_group": "P4/mmm", "property": "Bader charges", "method": {"name": "r²SCAN, with Bader's analysis of the density", "program": "our DFT code", "known_error": "In our tests on over 100 crystals, our DFT code's and VASP's mean charges of an element differed by 0.01 e in the median, and by about 0.3 e at most, in perchlorates, where our DFT code's match a calculation with all the electrons."}, "notes": ["Sites are numbered by element in the order of the structure's list, and are given only where an element's atoms differ by 0.05 e or more.", "A Bader charge is not an oxidation state: in a salt it's usually smaller, and in an alloy it also counts how the atoms share the space.", "Our own script averages the atoms' charges, and gives any maximum of the density on a bond between two like atoms of a non-metal or metalloid to those atoms.", "Electrons between the atoms, as in an electride, count as an atom's unless the density has a maximum there.", "The values leave out spin–orbit coupling."], "caution": "The crystal's structure or ground state is in some doubt; see the notes after the results.", "values": {"mean_charges_e": {"Cu": 0.37, "Au": -0.43, "Ga": 0.66}, "charges_of_unlike_sites_e": {"Au1": -0.38, "Au2": -0.38, "Au3": -0.51}, "mean_basin_volumes_Å3": {"Cu": 10.9, "Au": 18.6, "Ga": 12.6}}, "structure": {"cell": {"a": 3.157, "c": 14.992}, "sites": [["Cu", "2g", 0, 0, 0.0973], ["Cu", "2g", 0, 0, 0.2913], ["Au", "1c", 0.5, 0.5, 0], ["Au", "2h", 0.5, 0.5, 0.1945], ["Au", "2h", 0.5, 0.5, 0.3918], ["Ga", "1b", 0, 0, 0.5]], "relaxed_in": "r²SCAN", "starting_structure": "a calculated one from the Alexandria database"}, "ground_state": {"method": "r²SCAN", "program": "our DFT code", "energy_above_hull_meV_per_atom": 41, "magnetic_order": "none"}, "notes_on_the_results": {"notes": ["The remaining notes are on the crystal's structure and ground state.", "The crystal's relaxation moved far from the starting structure."]}, "run_times": {"this_property": ["Our DFT code, r²SCAN single point with Bader charges (10 atoms, 576 k-points): 32 s on 4 vCPUs (AMD EPYC)."]}}